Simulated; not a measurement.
{"formula": "LiBeP", "space_group": "P4/nmm", "property": "surface energy and band edges", "of": {"face": "(1 0 0)", "termination": "LiBeP, with LiBeP at 1.80 Å beneath it as cut"}, "method": {"name": "r²SCAN on a slab, with HSE06 for the band edges that are marked so", "program": "dft", "known_error": "In our tests on ten faces, ionisation energies were on average 0.4 eV off in HSE06 and 0.8 in r²SCAN, and up to 1.1 and 1.7 too low (MgO), and seven faces' affinities 0.3 and 0.4 eV off on average, and up to 0.9 and 1.2; the surface energy is untested."}, "notes": ["The cut breaks 18.5 Li–P (2.68 Å) and 9.2 Be–P (2.23 Å) bonds per nm², for the two new faces together.", "The slab is bare and stoichiometric. A learned potential (PET-OMat) chose its cut and starting positions, from which r²SCAN relaxed it, with its middle held. A reconstruction may have been missed.", "The remaining notes are on the crystal's structure and ground state.", "The gap in r²SCAN is typically 20 to 30% too narrow, by our tests."], "structure": {"origin_choice": 2, "cell": {"a": 3.608, "c": 6.003}, "sites": [["Li", "2c", 0.25, 0.25, 0.3535], ["Be", "2a", 0.75, 0.25, 0], ["P", "2c", 0.25, 0.25, 0.783]], "relaxed_in": "r²SCAN", "starting_structure": "a measured one from the Crystallography Open Database", "slab": {"atoms": 36, "thickness_A": 21.7, "surface_cell": {"a": 3.61, "b": 6.0, "gamma": 90.0}}}, "values": {"surface_energy_J_per_m2": 0.76, "ionisation_energy_eV": 4.62, "electron_affinity_eV": 3.1, "ionisation_energy_hse06_eV": 4.83, "electron_affinity_hse06_eV": 3.07, "gap_at_face_eV": 1.52, "tensile_surface_stress_averaged_over_directions_N_per_m": 0.3, "outer_atoms_move_out_from_slab_middle_A": {"Li": -0.13, "Be": -0.25, "P": 0.03}}, "ground_state": {"method": "r²SCAN", "program": "dft", "energy_above_hull_meV_per_atom": 0, "magnetic_order": "none"}, "notes_on_the_results": {"notes": ["Another cut of this face gives 0.81 J/m²."]}, "run_times": {"this_property": ["The learned potential PET-OMat, first guess at the structure, which DFT may not use (6 atoms): 6 s on 4 vCPUs (AMD EPYC).", "The learned potential PET-OMat, screening and relaxations of candidate slabs, 3 runs (at most 128 atoms): from 35 s (1 face) to 2.5 min (12 faces) on 16 vCPUs, summing to 3.8 min.", "r²SCAN relaxation in a fixed cell (18 atoms, 25 k-points, cell with vacuum, 3 steps): 15 s on 4 vCPUs (Intel Xeon Platinum 8259CL).", "r²SCAN single point, 2 runs: 3 s (6 atoms, 144 k-points) and 8 s (18 atoms, 36 k-points, cell with vacuum) on 4 vCPUs (Intel Xeon 6975P-C).", "r²SCAN relaxation in a fixed cell, 7 runs (cell with vacuum): from 5 s (24 atoms, 15 k-points, 5 steps) to 41 s (48 atoms, 10 k-points, 5 steps) on 16 vCPUs, summing to 1.8 min.", "r²SCAN single point, 11 runs: from 6 s (6 atoms, 168 k-points) to 60 s (48 atoms, 10 k-points, cell with vacuum) on 4 vCPUs (Intel Xeon), summing to 3.7 min.", "r²SCAN single point, 4 runs (cell with vacuum): from 11 s (48 atoms, 12 k-points) to 37 s (72 atoms, 24 k-points) on 16 vCPUs (Intel Xeon), summing to 85 s.", "r²SCAN single point with band energies, 4 runs (cell with vacuum): from 9 s (24 atoms, 36 k-points, bands at 23 k-points) to 93 s (72 atoms, 24 k-points, bands at 21 k-points) on 16 vCPUs (Intel Xeon), summing to 2.5 min.", "r²SCAN single point with band energies, 2 runs (6 atoms, bands at 1 k-point): 6 s (128 k-points) and 6 s (108 k-points) on 4 vCPUs (Intel Xeon).", "HSE06 single point with band energies (6 atoms, 128 k-points, bands at 3 k-points): 13 s on 16 vCPUs (AMD EPYC).", "HSE06 single point, 4 runs (cell with vacuum): from 15 s (18 atoms, 16 k-points) to 2.1 min (48 atoms, 10 k-points) on 16 vCPUs (Intel Xeon), summing to 3.1 min.", "Together these used 3.7 vCPU-hours.", "These runs were for 4 cuts of its faces together."]}}